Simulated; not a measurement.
{"formula": "C13H3BBr6F2N2S", "space_group": "P-1", "property": "spin–orbit splittings at the band edges", "method": {"name": "r²SCAN with spin–orbit coupling", "program": "dft", "known_error": "In our tests on 11 semiconductors with no atom heavier than tellurium, r²SCAN's split-off energies were typically 5% under the measured ones (in Carrier and Wei, arXiv:cond-mat/0403409), while its gaps are usually too narrow, and its spin splittings have had only one test against measurement (Sakano et al., arXiv:1205.3005)."}, "notes": ["The bands, and so the gap, were made self-consistent with spin–orbit coupling, with no atom moved.", "The crystal has an inversion, which with time reversal keeps every level twofold, so no band's spins are split.", "Coordinates of k are in the reciprocal axes of the conventional cell."], "caution": "The crystal's structure or ground state is in some doubt; see the notes after the results.", "values": {"r²SCAN_gap_without_the_coupling_eV": 1.41, "r²SCAN_gap_with_the_coupling_eV": 1.41, "valence_top_at": "near k = (0.42, 0.17, −0.62)", "conduction_bottom_at": "zone-boundary point k = (0.5, 0.5, −0.5)", "valence_spin_splitting_meV": 0, "valence_spin_splitting_coefficient_α_eV_Å": 0, "conduction_spin_splitting_meV": 0, "conduction_spin_splitting_coefficient_α_eV_Å": 0}, "structure": {"cell": {"a": 9.103, "b": 10.638, "c": 10.609, "alpha": 114.9, "beta": 99.75, "gamma": 89.88}, "sites": [["C", "2i", 0.0049, 0.2564, 0.239], ["C", "2i", 0.0432, 0.1642, 0.8625], ["C", "2i", 0.0693, 0.3087, 0.908], ["C", "2i", 0.0838, 0.924, 0.2183], ["C", "2i", 0.0897, 0.0635, 0.2418], ["C", "2i", 0.1526, 0.2897, 0.3156], ["C", "2i", 0.2059, 0.1686, 0.3174], ["C", "2i", 0.2112, 0.3455, 0.9891], ["C", "2i", 0.206, 0.8225, 0.382], ["C", "2i", 0.2117, 0.874, 0.2832], ["C", "2i", 0.2696, 0.2234, 0.9922], ["C", "2i", 0.3606, 0.8824, 0.2595], ["C", "2i", 0.4602, 0.8371, 0.3395], ["H", "2i", -0.0085, 0.3754, 0.8835], ["H", "2i", 0.3155, 0.1558, 0.3653], ["H", "2i", 0.3891, 0.9168, 0.1835], ["B", "2i", 0.1905, 0.9578, 0.8787], ["N", "2i", 0.0325, 0.8801, 0.8069], ["N", "2i", 0.1684, 0.1146, 0.9167], ["S", "2i", 0.3787, 0.788, 0.4483], ["Br", "2i", 0.0422, 0.8025, 0.4581], ["Br", "2i", 0.1252, 0.6216, 0.792], ["Br", "2i", 0.2559, 0.464, 0.3979], ["Br", "2i", 0.3141, 0.5204, 0.0724], ["Br", "2i", 0.3358, 0.1791, 0.6628], ["Br", "2i", 0.4577, 0.2075, 0.0788], ["F", "2i", 0.2416, 0.9395, 0.9995], ["F", "2i", 0.2887, 0.9096, 0.7849]], "relaxed_in": "r²SCAN+rVV10", "starting_structure": "a measured one from the Crystallography Open Database"}, "ground_state": {"method": "r²SCAN+rVV10", "program": "dft", "energy_above_hull_meV_per_atom": 268, "magnetic_order": "none"}, "notes_on_the_results": {"notes": ["Without the coupling, neither edge is a threefold level that lies clear of the other bands, so no split-off energy is given.", "The remaining notes are on the crystal's structure and ground state.", "In our tests on crystals of molecules, so narrow a gap in r²SCAN+rVV10 was typically 25 to 40% narrower than HSE06's, which may itself be too narrow."]}, "run_times": {"this_property": ["r²SCAN single point, 2 runs (56 atoms): 18 s (12 k-points) and 38 s (48 k-points) on 16 vCPUs (Intel Xeon).", "r²SCAN single point with band energies, 3 runs (56 atoms, 12 k-points): from 74 s (bands at 60 k-points) to 91 s (bands at 77 k-points) on 16 vCPUs (Intel Xeon), summing to 4.1 min.", "r²SCAN+SOC single point with band energies (56 atoms, 12 k-points, with a search for the band edges over many further k-points): 99 s on 16 vCPUs (Intel Xeon).", "Together these used 1.8 vCPU-hours."]}}